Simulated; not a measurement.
{"formula": "MnCrTe4", "space_group": "P2/m", "property": "band gap", "method": {"name": "HSE06, without phonons or spin–orbit coupling", "program": "dft", "known_error": "In our tests HSE06 left no gap in two magnets that are measured to have one of about 1 eV or more."}, "notes": ["The calculation keeps the crystal's symmetry, so it could miss a gap that needs orbitals or charges to order, or atoms to pair.", "The remaining notes are on the crystal's structure and ground state.", "r²SCAN+rVV10 can give a metal moments that are too large, or that the real one lacks, and can choose the wrong order."], "caution": "The crystal's structure or ground state is in some doubt; see the notes after the results.", "structure": {"cell": {"a": 5.943, "b": 3.922, "c": 6.769, "beta": 90.23}, "sites": [["Mn", "1a", 0, 0, 0], ["Cr", "1f", 0, 0.5, 0.5], ["Te", "2m", 0.2534, 0, 0.335], ["Te", "2n", 0.2461, 0.5, 0.8354]], "relaxed_in": "r²SCAN+rVV10", "starting_structure": "a calculated one from the Alexandria database"}, "values": {"band_gap_eV": 0.0}, "ground_state": {"method": "r²SCAN+rVV10", "program": "dft", "energy_above_hull_meV_per_atom": 0, "band_gap_eV": 0.0, "band_gap_with_spin_orbit_eV": 0.0, "magnetic_order": "antiferromagnetic", "kind_of_order_is_decided_in_this_method": false}, "notes_on_the_results": {"notes": ["The remaining notes are on the crystal's structure and ground state.", "The magnetic order is undecided, since the lowest states are too close to rank with confidence."]}, "run_times": {"this_property": ["HSE06 single point with band energies (12 atoms, 48 k-points, bands at 3 k-points, spin-polarised): 9.8 min on 16 vCPUs (AMD EPYC).", "HSE06 single point with band energies (12 atoms, 48 k-points, bands at 3 k-points, spin-polarised): 5.7 min on 32 vCPUs (AMD EPYC).", "PBEsol+U single point, 6 runs (12 atoms, 8 k-points, spin-polarised): 6 to 9 s each on 4 vCPUs (AMD EPYC), summing to 46 s.", "PBEsol+U search for the lowest filling of the orbitals (12 atoms, 8 k-points, spin-polarised, light settings): 16 s on 4 vCPUs (AMD EPYC).", "Together these used 5.7 vCPU-hours."]}}